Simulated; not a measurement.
{"series": "Capture at the (0/-1) level of defects on a site of Al in zinc-blende AlAs", "what_changes": "the atom that is put in", "about": "These values are gathered from the members' own records, and the series may have further members that aren't given here. A pair of members is compared in the methods that have both. The methods disagree on it if two put it in opposite orders, each by more than any stated margin, and it's otherwise too close to tell if one is within that margin. Signs are counted likewise. A percentage is null where the mean size is within the margin. Agreement between methods doesn't show that they're right.", "quantities": [{"quantity": "the level above the valence band, in eV", "methods_and_checks": ["DFT, in supercells of 120 to 224 sites, with the screened hybrid HSE06, r²SCAN with 1/ε∞ of exact exchange (DD-r²SCAN), the middle-range hybrid HISS and plain r²SCAN. Each has its own band edges and its own curves, along the line between the two charges' minima. A small v is a vacancy. HSE06's levels passed their lab check, missing 55 measured ones, mostly in Si, Ge and GaN, by 0.13 eV on average (10% of the gap), while HISS's and r²SCAN's failed it. HSE06's differences within a host missed by 0.14 eV, nearly their own mean size, its only three in oxides were about 0.4 eV too shallow, and no gate oxide or silicon nitride was checked."], "members": [{"member": "v_Al", "note": "Its own record has further notes.", "DD-r²SCAN": 0.84, "HISS": 0.94}, {"member": "Ti_Al", "HSE06": 1.68, "DD-r²SCAN": 1.76, "HISS": 1.72, "r²SCAN": 1.54}, {"member": "V_Al", "HSE06": 1.65, "DD-r²SCAN": 1.76, "HISS": 1.63, "r²SCAN": 1.61}, {"member": "Cr_Al", "HSE06": 0.99, "DD-r²SCAN": 1.18, "HISS": 0.94, "r²SCAN": 1.05}, {"member": "Mn_Al", "note": "Its own record has further notes.", "DD-r²SCAN": 0.47, "HISS": 0.4, "r²SCAN": 0.36}, {"member": "Fe_Al", "HSE06": 0.81, "DD-r²SCAN": 1.1, "HISS": 0.67, "r²SCAN": 0.98}, {"member": "Co_Al", "HSE06": 0.24, "DD-r²SCAN": 0.36}, {"member": "Ni_Al", "HSE06": 0.46, "DD-r²SCAN": 0.63, "r²SCAN": 0.66}, {"member": "Cu_Al", "note": "Its own record has further notes.", "HISS": 0.59}]}, {"quantity": "the mean of the two charges' relaxation energies, in eV", "methods_and_checks": ["DFT, in supercells of 120 to 224 sites, with the screened hybrid HSE06, r²SCAN with 1/ε∞ of exact exchange (DD-r²SCAN), the middle-range hybrid HISS and plain r²SCAN. Each has its own band edges and its own curves, along the line between the two charges' minima. A small v is a vacancy. These missed their lab check: 20 in HSE06, mostly in GaN, were too large by 0.17 eV on average (53% of their mean), as an offset and not a factor, though changes within a host were good to 28%."], "members": [{"member": "v_Al", "note": "Its own record has further notes.", "HSE06": 0.28, "HISS": 0.34, "r²SCAN": 0.2}, {"member": "Ti_Al", "DD-r²SCAN": 0.14, "r²SCAN": 0.11}, {"member": "V_Al", "HSE06": 0.2, "HISS": 0.23}, {"member": "Cr_Al", "HSE06": 0.19, "DD-r²SCAN": 0.19, "HISS": 0.2}, {"member": "Mn_Al", "note": "Its own record has further notes. r²SCAN's rests on an extended curve.", "DD-r²SCAN": 0.14}, {"member": "Fe_Al", "HSE06": 0.12, "DD-r²SCAN": 0.12, "HISS": 0.14}, {"member": "Co_Al", "note": "HSE06's, HISS's and r²SCAN's rest on an extended curve.", "HSE06": 0.11, "DD-r²SCAN": 0.12}, {"member": "Ni_Al"}, {"member": "Cu_Al", "note": "Its own record has further notes.", "HSE06": 0.16, "DD-r²SCAN": 0.16, "HISS": 0.19, "r²SCAN": 0.11}]}, {"quantity": "the classical barrier to capturing an electron, in eV, where the level is in the gap and the curves give one under 2.5", "methods_and_checks": ["DFT, in supercells of 120 to 224 sites, with the screened hybrid HSE06, r²SCAN with 1/ε∞ of exact exchange (DD-r²SCAN), the middle-range hybrid HISS and plain r²SCAN. Each has its own band edges and its own curves, along the line between the two charges' minima. A small v is a vacancy. These missed their lab check: half of 16 in HSE06 were 0.12 to 2.3 eV where the measured activation energy is under 0.09, so a high one doesn't show that the real capture is slow."], "members": [{"member": "v_Al", "note": "Its own record has further notes. HSE06's, DD-r²SCAN's and HISS's rest on an extended curve."}, {"member": "Ti_Al", "r²SCAN": 0.06}, {"member": "V_Al", "note": "HSE06's, DD-r²SCAN's, HISS's and r²SCAN's rest on an extended curve.", "HSE06": 0.08, "r²SCAN": 0.0}, {"member": "Cr_Al", "note": "HSE06's and r²SCAN's rest on an extended curve."}, {"member": "Mn_Al", "note": "Its own record has further notes. HSE06's is over 2.5."}, {"member": "Fe_Al", "note": "HSE06's is over 2.5."}, {"member": "Co_Al", "note": "HSE06's is over 2.5."}, {"member": "Ni_Al", "note": "HSE06's is over 2.5. r²SCAN's rests on an extended curve."}, {"member": "Cu_Al", "note": "Its own record has further notes. HSE06's is over 2.5."}]}, {"quantity": "the classical barrier to capturing a hole, in eV, where the level is in the gap and the curves give one under 2.5"}]}